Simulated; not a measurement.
{"material": "AlP₀.₆₂₅Sb₀.₃₇₅/Zn₀.₉₃₇₅Mg₀.₀₆₂₅Se on Ge(110)", "family": "junctions between semiconductors of different families", "design": {"substrate": "Ge", "face": "110", "first": "AlP0.625Sb0.375", "second": "Zn0.9375Mg0.0625Se"}, "junction": "AlP₀.₆₂₅Sb₀.₃₇₅/Zn₀.₉₃₇₅Mg₀.₀₆₂₅Se on Ge(110)", "substrate": "Ge", "face": "110", "method": "VASP. Each layer is strained to the substrate's lattice and relaxed in r²SCAN+rVV10. Its band edges are HSE06's, plus the shift that spin–orbit coupling gives the valence edge in r²SCAN. A superlattice of the two, relaxed in r²SCAN, lines them up. An alloy's conduction edge is the centre of its lowest unfolded valley. Its valence edge comes from the centre of its cell's three top levels, split again by the standard three-band formula, with its parents' calculated splitting under this strain and the cell's own strength of spin–orbit coupling.", "check_against_measurements": {"summary": "Against 14 measured junctions between families, the barrier for holes missed by 0.38 eV on average and by up to 0.75. Ten have germanium or its tin alloy as one side, six of them from one laboratory, and all ten steps came out too large in size. Only two join a III–V to a II–VI, and both came out about 0.2 eV too small. The other two, with silicon and copper chloride, came out 0.6 eV too small, and silicon-rich layers were left out of these rules after that was seen. Ten were measured on (001), where the offset depends on the interface's make-up, and all were calculated on (110). Barriers for electrons missed by 0.34 on average, their changes were no better than predicting none, and the gaps weren't scored.", "properties": {"barrier for holes": {"bar": "missed, with values 0.38 eV off on average against a bar of 0.34, though its error in a change is 0.17 where predicting no change has 0.49", "least_change_taken_as_resolved": "0.65 eV"}}, "failed": {"barrier for electrons": "an error in a change of 0.34 eV, against a bar of 0.17 and 0.33 for predicting no change"}}, "limits": "The atoms are at rest and the interfaces abrupt. Each layer is taken as coherent and uniform, whether or not it could be grown so. This method's gaps are mostly too small, by up to about 0.3 eV in cubic III–V compounds, 0.5 in cubic II–VI ones and 0.9 in ZnO, so it can close a narrow gap that is really open. Real interfaces between families mix and dope each other, which is left out. Against the centre of the top levels in cells of 256 atoms, in r²SCAN without spin–orbit coupling, an alloy's valence edge was mostly within 0.04 eV, but up to 0.12 too low in alloys of very unlike anions, whose highest, partly localised level lay up to 0.18 above it. The small cell also mixes the valleys, so the conduction edge can lie 0.3 eV above the cell's lowest level, and is then uncertain by about 0.1.", "definition": "A barrier is the step in energy that a carrier meets in passing from the first layer into the second, as the mean of the superlattice's two interfaces. For electrons it is the second layer's conduction edge less the first's, and for holes the first layer's valence edge less the second's.", "barriers_eV": {"HSE06": {"electrons": 0.04, "holes": 1.1}, "HSE06 with spin–orbit coupling": {"electrons": 0.04, "holes": 1.082}}, "alignment_as_calculated": "of type I, with both carriers in the first layer, though its smaller barrier is near enough to zero for the method's error to change the type", "first_layer": {"material": "AlP0.625Sb0.375", "cell": "one special quasirandom structure of 32 atoms", "unstrained_a_by_Vegards_law_A": 5.726, "mean_strain_in_plane_percent": -1.33, "strain_along_growth_axis_percent": 0.64, "mean_tensile_stress_in_plane_GPa": -1.9, "mean_bond_lengths_A": {"Al–P": 2.389, "Al–Sb": 2.601}, "band_gap_eV": {"HSE06": 1.353, "HSE06 with spin–orbit coupling": 1.252}, "HSE06_valleys_above_conduction_edge_eV": {"X": [0.17, 0.17, 0.0], "Δ": [0.28, 0.28, 0.13], "L": [1.14, 1.14, 0.94, 0.93], "Γ": [1.45]}, "splitting_of_top_two_valence_bands_from_its_parents_under_this_strain_eV": 0.103, "small_cells_own_highest_level_above_the_valence_edge_eV": 0.075, "structure_before_relaxing": {"cell_A": [[7.99, 0.0, 0.0], [0.0, 11.3, 0.0], [0.0, 0.0, 8.163]], "symbols": ["Al", "P", "Al", "P", "Al", "P", "Al", "P", "Al", "P", "Al", "P", "Al", "P", "Al", "Sb", "Al", "P", "Al", "P", "Al", "P", "Al", "Sb", "Al", "Sb", "Al", "Sb", "Al", "Sb", "Al", "Sb"], "positions_A": [[0.0, 0.0, 1.02], [0.0, 1.412, 3.061], [1.998, 2.825, 3.061], [1.998, 4.238, 1.02], [0.0, 0.0, 5.102], [0.0, 1.412, 7.143], [1.998, 2.825, 7.143], [1.998, 4.238, 5.102], [0.0, 5.65, 1.02], [0.0, 7.062, 3.061], [1.998, 8.475, 3.061], [1.998, 9.888, 1.02], [0.0, 5.65, 5.102], [0.0, 7.062, 7.143], [1.998, 8.475, 7.143], [1.998, 9.888, 5.102], [3.995, 0.0, 1.02], [3.995, 1.412, 3.061], [5.993, 2.825, 3.061], [5.993, 4.238, 1.02], [3.995, 0.0, 5.102], [3.995, 1.412, 7.143], [5.993, 2.825, 7.143], [5.993, 4.238, 5.102], [3.995, 5.65, 1.02], [3.995, 7.062, 3.061], [5.993, 8.475, 3.061], [5.993, 9.888, 1.02], [3.995, 5.65, 5.102], [3.995, 7.062, 7.143], [5.993, 8.475, 7.143], [5.993, 9.888, 5.102]]}, "structure_after_relaxing": {"cell_A": [[7.99, 0.0, 0.0], [0.0, 11.3, 0.0], [0.0, 0.0, 8.15]], "symbols": ["Al", "P", "Al", "P", "Al", "P", "Al", "P", "Al", "P", "Al", "P", "Al", "P", "Al", "Sb", "Al", "P", "Al", "P", "Al", "P", "Al", "Sb", "Al", "Sb", "Al", "Sb", "Al", "Sb", "Al", "Sb"], "positions_A": [[0.131, 0.17, 1.019], [0.041, 1.491, 3.005], [1.972, 2.861, 3.04], [1.953, 4.144, 1.019], [0.01, 0.331, 5.094], [0.041, 1.491, 7.182], [1.972, 2.861, 7.147], [1.915, 4.123, 5.094], [0.025, 5.572, 1.019], [0.079, 6.957, 3.007], [1.855, 8.528, 2.886], [1.938, 9.978, 1.019], [0.159, 5.72, 5.094], [0.079, 6.957, 7.18], [1.854, 8.528, 7.302], [1.958, 9.944, 5.094], [3.832, 0.109, 1.019], [3.946, 1.49, 3.005], [6.008, 2.728, 2.901], [6.055, 4.151, 1.019], [3.984, 0.265, 5.094], [3.946, 1.49, 7.182], [6.008, 2.728, 7.286], [6.029, 4.165, 5.094], [4.0, 5.333, 1.019], [3.954, 6.992, 3.002], [6.169, 8.348, 3.055], [6.017, 9.952, 1.019], [3.798, 5.491, 5.094], [3.954, 6.992, 7.185], [6.169, 8.348, 7.132], [6.034, 9.959, 5.094]]}}, "second_layer": {"material": "Zn0.9375Mg0.0625Se", "cell": "one special quasirandom structure of 32 atoms", "unstrained_a_by_Vegards_law_A": 5.665, "mean_strain_in_plane_percent": -0.26, "strain_along_growth_axis_percent": 0.21, "mean_tensile_stress_in_plane_GPa": -0.3, "mean_bond_lengths_A": {"Mg–Se": 2.527, "Zn–Se": 2.446}, "band_gap_eV": {"HSE06": 2.493, "HSE06 with spin–orbit coupling": 2.373}, "HSE06_valleys_above_conduction_edge_eV": {"Γ": [0.0], "L": [1.23, 1.23, 1.19, 1.19], "X": [1.34, 1.34, 1.32], "Δ": [1.47, 1.47, 1.45]}, "splitting_of_top_two_valence_bands_from_its_parents_under_this_strain_eV": 0.019, "small_cells_own_highest_level_above_the_valence_edge_eV": -0.0, "structure_before_relaxing": {"cell_A": [[7.99, 0.0, 0.0], [0.0, 11.3, 0.0], [0.0, 0.0, 8.024]], "symbols": ["Zn", "Se", "Zn", "Se", "Zn", "Se", "Zn", "Se", "Zn", "Se", "Zn", "Se", "Zn", "Se", "Zn", "Se", "Zn", "Se", "Zn", "Se", "Zn", "Se", "Zn", "Se", "Zn", "Se", "Zn", "Se", "Zn", "Se", "Mg", "Se"], "positions_A": [[0.0, 0.0, 1.003], [0.0, 1.412, 3.009], [1.998, 2.825, 3.009], [1.998, 4.238, 1.003], [0.0, 0.0, 5.015], [0.0, 1.412, 7.021], [1.998, 2.825, 7.021], [1.998, 4.238, 5.015], [0.0, 5.65, 1.003], [0.0, 7.062, 3.009], [1.998, 8.475, 3.009], [1.998, 9.888, 1.003], [0.0, 5.65, 5.015], [0.0, 7.062, 7.021], [1.998, 8.475, 7.021], [1.998, 9.888, 5.015], [3.995, 0.0, 1.003], [3.995, 1.412, 3.009], [5.993, 2.825, 3.009], [5.993, 4.238, 1.003], [3.995, 0.0, 5.015], [3.995, 1.412, 7.021], [5.993, 2.825, 7.021], [5.993, 4.238, 5.015], [3.995, 5.65, 1.003], [3.995, 7.062, 3.009], [5.993, 8.475, 3.009], [5.993, 9.888, 1.003], [3.995, 5.65, 5.015], [3.995, 7.062, 7.021], [5.993, 8.475, 7.021], [5.993, 9.888, 5.015]]}, "structure_after_relaxing": {"cell_A": [[7.99, 0.0, 0.0], [0.0, 11.3, 0.0], [0.0, 0.0, 8.029]], "symbols": ["Zn", "Se", "Zn", "Se", "Zn", "Se", "Zn", "Se", "Zn", "Se", "Zn", "Se", "Zn", "Se", "Zn", "Se", "Zn", "Se", "Zn", "Se", "Zn", "Se", "Zn", "Se", "Zn", "Se", "Zn", "Se", "Zn", "Se", "Mg", "Se"], "positions_A": [[0.018, 0.02, 1.013], [0.009, 1.427, 3.011], [1.998, 2.828, 3.011], [1.998, 4.217, 1.009], [0.018, 0.02, 5.008], [0.002, 1.411, 7.025], [1.998, 2.824, 7.025], [1.998, 4.217, 5.012], [0.013, 5.634, 1.012], [-0.001, 7.056, 3.011], [1.998, 8.472, 3.011], [1.998, 9.882, 1.003], [0.013, 5.634, 5.01], [0.049, 7.01, 7.025], [1.998, 8.469, 7.025], [1.998, 9.882, 5.019], [3.977, 0.02, 1.013], [3.987, 1.427, 3.011], [5.993, 2.827, 3.011], [5.993, 4.233, 1.004], [3.977, 0.02, 5.008], [3.993, 1.411, 7.025], [5.993, 2.826, 7.025], [5.993, 4.233, 5.017], [3.983, 5.634, 1.012], [3.996, 7.056, 3.011], [5.993, 8.478, 3.011], [5.993, 9.945, 1.063], [3.983, 5.634, 5.01], [3.946, 7.01, 7.025], [5.993, 8.494, 7.025], [5.993, 9.945, 4.958]]}}, "superlattice_before_relaxing": {"cell_A": [[7.99, 0.0, 0.0], [0.0, 11.3, 0.0], [0.0, 0.0, 32.357]], "symbols": ["Al", "P", "Al", "P", "Al", "P", "Al", "P", "Al", "P", "Al", "P", "Al", "P", "Al", "Sb", "Al", "P", "Al", "P", "Al", "P", "Al", "Sb", "Al", "Sb", "Al", "Sb", "Al", "Sb", "Al", "Sb", "Al", "P", "Al", "P", "Al", "P", "Al", "P", "Al", "P", "Al", "P", "Al", "P", "Al", "Sb", "Al", "P", "Al", "P", "Al", "P", "Al", "Sb", "Al", "Sb", "Al", "Sb", "Al", "Sb", "Al", "Sb", "Zn", "Se", "Zn", "Se", "Zn", "Se", "Zn", "Se", "Zn", "Se", "Zn", "Se", "Zn", "Se", "Zn", "Se", "Zn", "Se", "Zn", "Se", "Zn", "Se", "Zn", "Se", "Zn", "Se", "Zn", "Se", "Zn", "Se", "Mg", "Se", "Zn", "Se", "Zn", "Se", "Zn", "Se", "Zn", "Se", "Zn", "Se", "Zn", "Se", "Zn", "Se", "Zn", "Se", "Zn", "Se", "Zn", "Se", "Zn", "Se", "Zn", "Se", "Zn", "Se", "Zn", "Se", "Zn", "Se", "Mg", "Se"], "positions_A": [[0.131, 0.17, 1.019], [0.041, 1.491, 3.005], [1.972, 2.861, 3.04], [1.953, 4.144, 1.019], [0.01, 0.331, 5.094], [0.041, 1.491, 7.182], [1.972, 2.861, 7.147], [1.915, 4.123, 5.094], [0.025, 5.572, 1.019], [0.079, 6.957, 3.007], [1.855, 8.528, 2.886], [1.938, 9.978, 1.019], [0.159, 5.72, 5.094], [0.079, 6.957, 7.18], [1.854, 8.528, 7.302], [1.958, 9.944, 5.094], [3.832, 0.109, 1.019], [3.946, 1.49, 3.005], [6.008, 2.728, 2.901], [6.055, 4.151, 1.019], [3.984, 0.265, 5.094], [3.946, 1.49, 7.182], [6.008, 2.728, 7.286], [6.029, 4.165, 5.094], [4.0, 5.333, 1.019], [3.954, 6.992, 3.002], [6.169, 8.348, 3.055], [6.017, 9.952, 1.019], [3.798, 5.491, 5.094], [3.954, 6.992, 7.185], [6.169, 8.348, 7.132], [6.034, 9.959, 5.094], [0.131, 0.17, 9.169], [0.041, 1.491, 11.155], [1.972, 2.861, 11.19], [1.953, 4.144, 9.169], [0.01, 0.331, 13.244], [0.041, 1.491, 15.332], [1.972, 2.861, 15.297], [1.915, 4.123, 13.244], [0.025, 5.572, 9.169], [0.079, 6.957, 11.157], [1.855, 8.528, 11.036], [1.938, 9.978, 9.169], [0.159, 5.72, 13.244], [0.079, 6.957, 15.33], [1.854, 8.528, 15.452], [1.958, 9.944, 13.244], [3.832, 0.109, 9.169], [3.946, 1.49, 11.155], [6.008, 2.728, 11.051], [6.055, 4.151, 9.169], [3.984, 0.265, 13.244], [3.946, 1.49, 15.332], [6.008, 2.728, 15.436], [6.029, 4.165, 13.244], [4.0, 5.333, 9.169], [3.954, 6.992, 11.152], [6.169, 8.348, 11.205], [6.017, 9.952, 9.169], [3.798, 5.491, 13.244], [3.954, 6.992, 15.335], [6.169, 8.348, 15.282], [6.034, 9.959, 13.244], [0.018, 0.02, 17.313], [0.009, 1.427, 19.311], [1.998, 2.828, 19.311], [1.998, 4.217, 17.309], [0.018, 0.02, 21.308], [0.002, 1.411, 23.325], [1.998, 2.824, 23.325], [1.998, 4.217, 21.312], [0.013, 5.634, 17.312], [7.989, 7.056, 19.311], [1.998, 8.472, 19.311], [1.998, 9.882, 17.303], [0.013, 5.634, 21.31], [0.049, 7.01, 23.325], [1.998, 8.469, 23.325], [1.998, 9.882, 21.319], [3.977, 0.02, 17.313], [3.987, 1.427, 19.311], [5.993, 2.827, 19.311], [5.993, 4.233, 17.304], [3.977, 0.02, 21.308], [3.993, 1.411, 23.325], [5.993, 2.826, 23.325], [5.993, 4.233, 21.317], [3.983, 5.634, 17.312], [3.996, 7.056, 19.311], [5.993, 8.478, 19.311], [5.993, 9.945, 17.363], [3.983, 5.634, 21.31], [3.946, 7.01, 23.325], [5.993, 8.494, 23.325], [5.993, 9.945, 21.258], [0.018, 0.02, 25.342], [0.009, 1.427, 27.339], [1.998, 2.828, 27.339], [1.998, 4.217, 25.338], [0.018, 0.02, 29.337], [0.002, 1.411, 31.354], [1.998, 2.824, 31.354], [1.998, 4.217, 29.341], [0.013, 5.634, 25.341], [7.989, 7.056, 27.339], [1.998, 8.472, 27.339], [1.998, 9.882, 25.331], [0.013, 5.634, 29.338], [0.049, 7.01, 31.354], [1.998, 8.469, 31.354], [1.998, 9.882, 29.347], [3.977, 0.02, 25.342], [3.987, 1.427, 27.339], [5.993, 2.827, 27.339], [5.993, 4.233, 25.333], [3.977, 0.02, 29.337], [3.993, 1.411, 31.354], [5.993, 2.826, 31.354], [5.993, 4.233, 29.346], [3.983, 5.634, 25.341], [3.996, 7.056, 27.339], [5.993, 8.478, 27.339], [5.993, 9.945, 25.392], [3.983, 5.634, 29.338], [3.946, 7.01, 31.354], [5.993, 8.494, 31.354], [5.993, 9.945, 29.287]]}, "superlattice_after_relaxing": {"cell_A": [[7.99, 0.0, 0.0], [0.0, 11.3, 0.0], [0.0, 0.0, 32.357]], "symbols": ["Al", "P", "Al", "P", "Al", "P", "Al", "P", "Al", "P", "Al", "P", "Al", "P", "Al", "Sb", "Al", "P", "Al", "P", "Al", "P", "Al", "Sb", "Al", "Sb", "Al", "Sb", "Al", "Sb", "Al", "Sb", "Al", "P", "Al", "P", "Al", "P", "Al", "P", "Al", "P", "Al", "P", "Al", "P", "Al", "Sb", "Al", "P", "Al", "P", "Al", "P", "Al", "Sb", "Al", "Sb", "Al", "Sb", "Al", "Sb", "Al", "Sb", "Zn", "Se", "Zn", "Se", "Zn", "Se", "Zn", "Se", "Zn", "Se", "Zn", "Se", "Zn", "Se", "Zn", "Se", "Zn", "Se", "Zn", "Se", "Zn", "Se", "Zn", "Se", "Zn", "Se", "Zn", "Se", "Zn", "Se", "Mg", "Se", "Zn", "Se", "Zn", "Se", "Zn", "Se", "Zn", "Se", "Zn", "Se", "Zn", "Se", "Zn", "Se", "Zn", "Se", "Zn", "Se", "Zn", "Se", "Zn", "Se", "Zn", "Se", "Zn", "Se", "Zn", "Se", "Zn", "Se", "Mg", "Se"], "positions_A": [[0.123, 0.142, 1.11], [0.043, 1.585, 2.996], [1.988, 2.95, 3.073], [1.98, 4.223, 1.072], [0.007, 0.42, 5.087], [0.043, 1.572, 7.178], [1.978, 2.939, 7.159], [1.921, 4.207, 5.118], [0.021, 5.563, 1.143], [0.082, 7.034, 3.047], [1.856, 8.602, 2.882], [1.969, 10.007, 0.999], [0.162, 5.799, 5.118], [0.082, 7.045, 7.185], [1.861, 8.609, 7.29], [1.955, 10.029, 5.086], [3.858, 0.097, 1.195], [3.951, 1.577, 3.064], [5.998, 2.821, 2.873], [6.022, 4.244, 0.984], [3.992, 0.334, 5.125], [3.953, 1.57, 7.189], [6.012, 2.811, 7.277], [6.039, 4.239, 5.081], [3.987, 5.462, 0.934], [3.963, 7.081, 2.95], [6.177, 8.434, 3.055], [6.007, 9.971, 0.984], [3.809, 5.566, 5.049], [3.961, 7.073, 7.15], [6.174, 8.436, 7.152], [6.044, 10.034, 5.106], [0.133, 0.243, 9.155], [0.048, 1.583, 11.126], [1.979, 2.957, 11.177], [1.959, 4.237, 9.164], [0.005, 0.418, 13.201], [0.021, 1.524, 15.299], [1.982, 2.844, 15.211], [1.918, 4.214, 13.241], [0.027, 5.655, 9.156], [0.084, 7.039, 11.133], [1.859, 8.608, 11.026], [1.945, 10.055, 9.158], [0.152, 5.818, 13.21], [0.041, 7.078, 15.249], [1.875, 8.525, 15.363], [1.961, 10.039, 13.223], [3.837, 0.185, 9.156], [3.95, 1.585, 11.113], [6.013, 2.816, 11.029], [6.056, 4.242, 9.152], [3.994, 0.345, 13.166], [3.971, 1.526, 15.238], [6.001, 2.754, 15.355], [6.038, 4.255, 13.22], [4.003, 5.43, 9.155], [3.95, 7.061, 11.17], [6.168, 8.414, 11.245], [6.018, 10.023, 9.205], [3.812, 5.578, 13.288], [3.989, 7.055, 15.404], [6.148, 8.479, 15.348], [6.036, 10.044, 13.277], [0.008, 0.092, 17.142], [-0.0, 1.312, 19.295], [1.984, 2.704, 19.279], [1.966, 4.149, 17.285], [0.014, -0.07, 21.3], [-0.005, 1.324, 23.324], [1.986, 2.743, 23.314], [1.994, 4.117, 21.279], [0.012, 5.684, 17.13], [7.984, 6.966, 19.26], [1.984, 8.39, 19.327], [1.969, 9.898, 17.356], [0.013, 5.547, 21.277], [0.048, 6.908, 23.319], [1.989, 8.385, 23.341], [1.995, 9.798, 21.333], [3.978, 0.06, 17.071], [3.992, 1.314, 19.238], [6.002, 2.71, 19.348], [6.035, 4.147, 17.358], [3.974, -0.055, 21.275], [3.986, 1.326, 23.315], [5.988, 2.743, 23.335], [5.988, 4.147, 21.326], [3.997, 5.531, 17.418], [3.994, 6.984, 19.388], [5.996, 8.405, 19.283], [6.016, 9.894, 17.314], [3.973, 5.544, 21.353], [3.937, 6.92, 23.36], [5.99, 8.388, 23.298], [5.987, 9.857, 21.24], [0.012, -0.058, 25.349], [-0.004, 1.327, 27.366], [1.986, 2.724, 27.358], [1.988, 4.117, 25.349], [0.021, -0.071, 29.38], [0.026, 1.404, 31.366], [1.982, 2.889, 31.515], [1.995, 4.11, 29.361], [0.01, 5.548, 25.359], [7.983, 6.975, 27.372], [1.989, 8.401, 27.366], [1.991, 9.802, 25.349], [0.026, 5.532, 29.371], [0.107, 6.903, 31.44], [1.999, 8.544, 31.528], [1.999, 9.791, 29.392], [3.974, -0.056, 25.352], [3.984, 1.33, 27.38], [5.988, 2.741, 27.364], [5.989, 4.141, 25.352], [3.969, -0.051, 29.417], [3.97, 1.402, 31.444], [6.011, 2.856, 31.478], [5.99, 4.148, 29.367], [3.973, 5.535, 25.361], [3.992, 6.984, 27.337], [5.988, 8.413, 27.301], [5.989, 9.86, 25.349], [3.966, 5.526, 29.293], [3.883, 6.894, 31.321], [5.991, 8.303, 31.233], [5.986, 9.863, 29.256]]}, "run_times": ["r²SCAN+rVV10 relaxation of a strained layer in VASP, 2 runs (32 atoms): 1,287 to 2,003 s each on 16 vCPUs (AMD EPYC).", "r²SCAN and HSE06 levels of a strained layer in VASP, 2 runs (32 atoms): 623 to 2,021 s each on 16 vCPUs (AMD EPYC).", "r²SCAN levels of a strained layer, without and with spin–orbit coupling, in VASP, 2 runs (32 atoms): 279 to 472 s each on 16 vCPUs (AMD EPYC).", "r²SCAN relaxation of the superlattice in VASP (128 atoms): 3,144 s on 60 vCPUs (AMD EPYC)."]}